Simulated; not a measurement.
{"formula": "Sc4Pd2ZnAl", "space_group": "R-3m", "property": "Bader charges", "method": {"name": "r²SCAN, with Bader's analysis of the density", "program": "our DFT code", "known_error": "In our tests on over 100 crystals, our DFT code's and VASP's mean charges of an element differed by 0.01 e in the median, and by about 0.3 e at most, in perchlorates, where our DFT code's match a calculation with all the electrons."}, "notes": ["A Bader charge is not an oxidation state: in a salt it's usually smaller, and in an alloy it also counts how the atoms share the space.", "Our own script averages the atoms' charges, and gives any maximum of the density on a bond between two like atoms of a non-metal or metalloid to those atoms.", "Electrons between the atoms, as in an electride, count as an atom's unless the density has a maximum there."], "values": {"mean_charges_e": {"Sc": 1.52, "Pd": -1.95, "Zn": -1.25, "Al": -0.91}, "mean_basin_volumes_Å3": {"Sc": 11.6, "Pd": 27.8, "Zn": 23.1, "Al": 22.9}}, "structure": {"cell": {"a": 4.71, "c": 23.093}, "sites": [["Sc", "6c", 0, 0, 0.1225], ["Sc", "6c", 0, 0, 0.373], ["Pd", "6c", 0, 0, 0.245], ["Zn", "3a", 0, 0, 0], ["Al", "3b", 0, 0, 0.5]], "relaxed_in": "r²SCAN", "starting_structure": "a calculated one from the Alexandria database"}, "ground_state": {"method": "r²SCAN", "program": "our DFT code", "energy_above_hull_meV_per_atom": 37, "magnetic_order": "none"}, "run_times": {"this_property": ["Our DFT code, r²SCAN single point with Bader charges (8 atoms, 784 k-points): 20 s on 4 vCPUs (AMD EPYC)."]}}